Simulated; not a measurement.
{"formula": "Sr3La4Te8", "space_group": "C2/m", "property": "relaxed structure and formation energy", "method": {"name": "r²SCAN+rVV10", "program": "dft"}, "notes": ["A learned potential took the relaxation's first steps, and DFT finished it. No distortion of lower symmetry was looked for, except any that an order of spins or orbitals brings, so the crystal may be unstable against one.", "The values with spin–orbit coupling rest on a further run, with no atom moved. All the others leave it out.", "The hull is built from a list of measured and predicted phases of these elements, in the same method. Most of those were relaxed by a learned potential and then loosely by DFT, which in a few left the potential's cell as it was.", "The states at the Fermi level are averaged over about 0.1 eV.", "A label such as Sr1 counts that element's sites, in the structure's order.", "The formation energy is relative to fcc Sr (ferromagnetic in r²SCAN+rVV10, unlike the real metal; the moments lower that metal by about 8 meV per Sr atom), double hcp La and trigonal Te.", "Our list of phases has no other structure of this formula, so none was compared."], "values": {"formation_energy_eV_per_atom": -1.891, "energy_above_hull_meV_per_atom": 44, "cohesive_energy_eV_per_atom": 4.74, "band_gap_eV": 0.0, "states_at_fermi_level_per_eV_per_atom": 0.34, "unenhanced_sommerfeld_coefficient_mJ_per_K2_per_mol_of_atoms": 0.8, "density_g_per_cm3": 5.5, "volume_Å3_per_atom": 37.04, "magnetic_order": "none", "formation_energy_with_spin_orbit_eV_per_atom": -1.884, "band_gap_with_spin_orbit_eV": 0.0, "states_at_fermi_level_with_spin_orbit_per_eV_per_atom": 0.34, "dimensions_of_bonding": 3, "is_polar": false, "nearest_neighbours_Å": {"La–Te": 3.21, "Sr–Te": 3.26}, "neighbours": {"Sr1": "6 Te (2 at 3.28, 2 at 3.29 and 2 at 3.30 Å) [SrTe₆ octahedron]", "Sr2": "6 Te (4 at 3.26 and 2 at 3.27 Å) [SrTe₆ octahedron]", "La1 and La2": "6 Te at 3.21 to 3.27 Å [LaTe₆ octahedron]", "La3": "6 Te (4 at 3.26 and 2 at 3.27 Å) [LaTe₆ octahedron]", "Te1": "3 La (1 at 3.25 and 2 at 3.27 Å) and 3 Sr (2 at 3.26 and 1 at 3.28 Å)", "Te2": "3 La at 3.26 Å and 2 Sr at 3.27 Å", "Te3": "4 La (1 at 3.24, 2 at 3.26 and 1 at 3.27 Å) and 1 Sr at 3.29 Å", "Te4": "2 La at 3.21 and 3.24 Å and 3 Sr (2 at 3.26 and 1 at 3.30 Å)"}, "lowest_mixture_of_other_formulas": [{"formula": "SrLa5Te8", "space_group": "I-4", "share_of_atoms": 0.467, "formation_energy_eV_per_atom": -1.899, "structure_is_from": "Alexandria"}, {"formula": "SrTe", "space_group": "Fm-3m", "share_of_atoms": 0.333, "formation_energy_eV_per_atom": -2.04, "structure_is_from": "the Materials Project"}, {"formula": "LaTe", "space_group": "Fm-3m", "share_of_atoms": 0.2, "formation_energy_eV_per_atom": -1.842, "structure_is_from": "the Materials Project"}], "energy_above_that_mixture_meV_per_atom": 44}, "structure": {"cell": {"a": 13.025, "b": 13.047, "c": 9.202, "beta": 134.72}, "sites": [["Sr", "2a", 0, 0, 0], ["Sr", "4e", 0.25, 0.25, 0], ["La", "2b", 0, 0.5, 0], ["La", "2d", 0, 0.5, 0.5], ["La", "4f", 0.25, 0.25, 0.5], ["Te", "4g", 0, 0.2512, 0], ["Te", "4h", 0, 0.2499, 0.5], ["Te", "4i", 0.2507, 0, 0.5038], ["Te", "4i", 0.2554, 0, 0.0043]], "relaxed_in": "r²SCAN+rVV10", "before_relaxation": {"source": "a calculated one from the Alexandria database", "space_group": "C2/m", "cell": {"a": 13.094, "b": 13.119, "c": 9.249, "beta": 134.68}, "sites": [["Sr", "2a", 0, 0, 0], ["Sr", "4e", 0.25, 0.25, 0], ["La", "2b", 0, 0.5, 0], ["La", "2d", 0, 0.5, 0.5], ["La", "4f", 0.25, 0.25, 0.5], ["Te", "4g", 0, 0.2517, 0], ["Te", "4h", 0, 0.2508, 0.5], ["Te", "4i", 0.2518, 0, 0.5051], ["Te", "4i", 0.2572, 0, 0.0066]]}}, "notes_on_the_results": {"notes": ["Through its 6 Te, Sr1 shares edges with 4 Sr and 6 La, and corners with 6 La. Through its 6 Te, Sr2 shares edges with 2 Sr and 8 La, and corners with 6 Sr (Sr–Te–Sr 178 to 180°). Through its 6 Te, La1 shares edges with 4 Sr and 6 La, and corners with 6 Sr. Through its 6 Te, La2 shares edges with 6 Sr and 6 La. Through its 6 Te, La3 shares edges with 6 Sr and 4 La, and corners with 6 La (La–Te–La 179 to 180°).", "No lower state came from starting with parallel or opposed spins."], "on_the_method": {"known_error": "On compounds with a large volume per atom in our tests, it missed measured formation enthalpies by 0.06 eV per atom and volumes by 1.7% on average. Its competing phases and elements may have used any of our builds. Put on one zero, their energies agreed within 0.13 meV per atom in nine of ten, but about one magnetic run in fifty ended in another state."}}, "run_times": {"relaxation_and_ground_state": ["The learned potential PET-MAD, first guess at the structure, which DFT may not use (15 atoms): 15 s on 4 vCPUs (AMD EPYC).", "r²SCAN+rVV10 single point (15 atoms, 16 k-points, spin-polarised): 36 s on 4 vCPUs (Intel Xeon).", "r²SCAN+rVV10 single point, 9 runs (light settings): from 14 s (15 atoms, 4×4×4 k-mesh) to 49 s (30 atoms, 32 k-points, spin-polarised) on 16 vCPUs (Intel Xeon), summing to 4.2 min.", "r²SCAN+rVV10 relaxation, 2 runs (15 atoms): 40 s (4×4×4 k-mesh, 5 steps) and 76 s (192 k-points, 2 steps) on 16 vCPUs (Intel Xeon).", "r²SCAN+rVV10 single point with band energies (15 atoms, 90 k-points, bands at 134 k-points): 73 s on 16 vCPUs (Intel Xeon).", "r²SCAN+rVV10 single point with density of states (15 atoms, 48 k-points, 384-point k-mesh for the density of states): 17 s on 16 vCPUs (AMD EPYC).", "r²SCAN+rVV10+SOC single point with density of states (15 atoms, 48 k-points, 384-point k-mesh for the density of states): 2.1 min on 16 vCPUs (Intel Xeon).", "Together these used 2.7 vCPU-hours."]}}